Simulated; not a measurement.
{"formula": "YAm2O6", "space_group": "Immm", "property": "band gap", "method": {"name": "HSE06, without phonons or spin–orbit coupling", "program": "Our DFT code, with its own PAW data", "known_error": "We have no test on such magnets, and in our tests on four magnetic dioxides of actinides HSE06 missed the measured gap by 0.3 eV on average."}, "notes": ["With americium this gap may depend on the code: in our one test, of its diiodide, VASP's was 0.4 eV narrower than our DFT code's.", "HSE06 with spin–orbit coupling isn't set up here for magnets.", "Spin–orbit coupling, which is left out, splits a partly filled f shell, and may change this gap markedly.", "The remaining notes are on the crystal's structure and ground state.", "Nearly all the compounds of Am from which the hull is built are copies of like elements' compounds, so a missing competing phase is likelier than usual.", "A partly filled 5f shell has several states in r²SCAN, and a calculation can end in one that is up to 0.1 eV per atom above the lowest, with another gap and another ranking of the magnetic orders. In our tests against measurement, r²SCAN bound trivalent americium too weakly, by about 0.8 eV for each Am atom, and tetravalent by 0.4. So it can make americium divalent where it really isn't.", "r²SCAN can give a metal moments that are too large, or that the real one lacks, and can choose the wrong order."], "caution": "The crystal's structure or ground state is in some doubt; see the notes after the results.", "values": {"band_gap_eV": 0.49, "gap_type": null, "least_direct_gap_eV": null, "band_gap_with_spin_orbit_eV": null}, "structure": {"cell": {"a": 3.804, "b": 5.35, "c": 11.235}, "sites": [["Y", "2a", 0, 0, 0], ["Am", "4i", 0, 0, 0.3344], ["O", "4h", 0, 0.2425, 0.5], ["O", "8l", 0, 0.2536, 0.1706]], "relaxed_in": "r²SCAN", "starting_structure": "a guess, made by putting other elements into another crystal's structure, with its cell estimated from like compounds, by learned potentials and a fit to DFT's volumes"}, "ground_state": {"method": "r²SCAN", "program": "our DFT code", "energy_above_hull_meV_per_atom": 0, "band_gap_eV": 0.0, "band_gap_with_spin_orbit_eV": 0.0, "magnetic_order": "ferromagnetic"}, "notes_on_the_results": {"notes": ["By itself the majority spin has a gap of 0.49 eV, and the minority spin one of 4.97.", "The band edges were sought over the whole zone, but the least direct gap wasn't.", "HSE06's state is the lowest that our DFT code found in a search among other orbitals, spin states and valences, in the ground state's cell and magnetic order.", "It lies 1.9 meV per atom below the state that HSE06 reaches without a search, which has no gap.", "So the result hangs on a very small difference in energy.", "Its electrons have less symmetry than the structure, which wasn't relaxed in that state.", "A distortion would probably widen the gap.", "Our DFT code warns that a still lower state of the electrons may exist.", "The search can miss a lower state, and doesn't try orders of the charges or orbitals that need a larger cell.", "The gap is from a k-mesh of 135 points, and changes by under 1% on one of 336.", "The remaining notes are on the crystal's structure and ground state.", "The ground state's moments on americium are the spins alone, without the orbital moments that spin–orbit coupling brings. The real moments on americium, and their order, may be quite different, or they may vanish.", "r²SCAN puts the filled 5f levels of americium too high and the empty ones too low, which can close a gap, and then makes its magnetic order unreliable. Such salts are usually insulators, so the real crystal may well have a gap."]}, "run_times": {"this_property": ["Our DFT code, HSE06 single point (9 atoms, 135 k-points, spin-polarised): 70 s on 16 vCPUs (Intel Xeon).", "Our DFT code, HSE06 search for a lower state of the electrons (9 atoms, 135 k-points, spin-polarised): 46 min on 16 vCPUs (Intel Xeon).", "Our DFT code, HSE06 single point with a search for the band edges (9 atoms, 135 k-points, spin-polarised): 2.6 min on 16 vCPUs (Intel Xeon).", "Our DFT code, HSE06 single point with a search for the band edges, on a denser k-mesh (9 atoms, 336 k-points, spin-polarised): 5.2 min on 16 vCPUs (Intel Xeon).", "Together these used 15 vCPU-hours."]}}